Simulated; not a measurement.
{"formula": "Na2CoGa2O6", "space_group": "C2/m", "property": "magnetic ordering temperature, exchange couplings and magnons", "method": {"name": "r²SCAN+U (U = 2.3 eV on Co) fit to collinear orders' energies, with a classical Monte Carlo", "program": "The DFT code and UppASD 6.0.2", "known_error": "On oxides and fluorides with a U it was mostly too low, and came within a quarter of the measured ordering temperature for 7 of 9 in our first test but only 1 of 11 in a second, where it gave 0.1 to 2 times the measured one, and it was far too high for a ferromagnetic iodide."}, "notes": ["These values belong to the calculated collinear order, which may well not be the real one, and another order would have others.", "The couplings are from the energies of collinear orders, with the relaxed crystal held. 10 runs were made, in cells of up to 22 atoms. The k-meshes have 45 to 48 points.", "They are fitted to E = −Σ J e·e over pairs of unit vectors, so a positive J favours parallel spins. There are 5 couplings, out to 7.0 Å, which take in those of longer bonds. They have as many terms as there are energies, so nothing tests the fit.", "The model leaves out anisotropy, which can hold a collinear order against a small gain.", "The Curie–Weiss temperature is much rougher than an ordering temperature, and can have the wrong sign where couplings compete.", "A coupling's neighbours are the number of such pairs that an atom of its first site has, on average.", "With the same couplings, quantum spins S would have mean-field and Curie–Weiss temperatures (S + 1)/S times as large as these classical ones.", "With a U the couplings and magnons may still be too strong. Classical spins order too low, which can hide that in the temperature.", "The remaining notes are on the crystal's structure and ground state.", "In our tests on oxides, the gap in r²SCAN with a U missed measured ones by 0.5 eV on average, and was about as often too wide as too narrow.", "r²SCAN+U can choose the wrong magnetic order, or give one to a crystal that really has none."], "caution": "Some of these results are doubtful; see the notes after them.", "structure": {"cell": {"a": 5.058, "b": 8.682, "c": 5.663, "beta": 107.09}, "sites": [["Na", "4g", 0, 0.1666, 0], ["Co", "2c", 0, 0, 0.5], ["Ga", "4h", 0, 0.3348, 0.5], ["O", "4i", 0.2555, 0, 0.3147], ["O", "8j", 0.2195, 0.1616, 0.6871]], "relaxed_in": "r²SCAN+U (U = 2.3 eV on Co)", "starting_structure": "a calculated one from the Alexandria database"}, "values": {"neel_temperature_K": null, "mean_field_temperature_K": null, "curie_weiss_temperature_K": -12, "model_keeps_the_order": false, "magnon_bandwidth_meV": null, "mean_spins_with_what_they_induce_μB": {"Co": 1.0}, "chief_couplings": [{"pair": "Co–Co", "distance_Å": 5.02, "neighbours": 4, "spins": "opposed", "J_meV": -0.52}, {"pair": "Co–Co", "distance_Å": 5.06, "neighbours": 2, "spins": "parallel", "J_meV": -0.49}, {"pair": "Co–Co", "distance_Å": 5.66, "neighbours": 2, "spins": "opposed", "J_meV": -0.01}, {"pair": "Co–Co", "distance_Å": 6.39, "neighbours": 2, "spins": "opposed", "J_meV": 0.0}, {"pair": "Co–Co", "distance_Å": 6.99, "neighbours": 4, "spins": "parallel", "J_meV": 0.0}]}, "ground_state": {"method": "r²SCAN+U", "program": "dft", "energy_above_hull_meV_per_atom": 31, "magnetic_order": "antiferromagnetic"}, "notes_on_the_results": {"notes": ["All of one atom's couplings add up to: Co +1.10 meV. In such a sum each counts as positive where it favours this order. In the model, parallel spins lie 2.1 meV per spin above this order, with the structure held.", "Cooled in UppASD, the model ends in a spiral or canted state, 0.23 meV per spin below this order. That gain is 29.2% of the cooled state's energy. In that state the Co–Co pairs at 5.02 Å that are opposed in this order have a mean cosine of −0.50, and the Co–Co pairs at 5.06 Å that are parallel in this order have a mean cosine of −0.50.", "In a classical Monte Carlo (UppASD) the cooled state orders at 2.1 K, against 6.0 K in mean field. Since that state isn't the collinear order that was calculated, neither of its temperatures is given as a value. In one direction its order has next to no stiffness, since its layers or chains are hardly coupled or since couplings cancel, and a lone layer or chain of such spins never quite orders. So the Monte Carlo's figure is only an estimate: the temperature at which the order spreads across the finite sample that was simulated, or across one of its layers. Whether and where the real crystal orders would depend on its anisotropy and on quantum fluctuations, which are left out."]}, "run_times": {"this_property": ["r²SCAN+U single point, 6 runs (22 atoms, spin-polarised): from 16 s (48 k-points) to 30 s (45 k-points) on 4 vCPUs (Intel Xeon), summing to 2.5 min.", "r²SCAN+U single point, 4 runs (22 atoms, 48 k-points, spin-polarised): 11 to 18 s each on 16 vCPUs (Intel Xeon), summing to 62 s.", "UppASD, classical Heisenberg Monte Carlo temperature scan with the model's ground state (2 spins and 14 couplings per cell, supercells of some thousands of spins): 60 s on 16 vCPUs (AMD EPYC).", "Together these used 42 vCPU-minutes."]}}